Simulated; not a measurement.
{"series": "Al0.75Sc0.25N with 4 Zn on cation sites and 4 X on cation sites, in a cell of 48 formula units, stress-free", "what_changes": "the element X", "about": "These values are gathered from the members' own records, and the series may have further members that aren't given here. A pair of members is compared in the methods that have both. The methods disagree on it if two put it in opposite orders, each by more than any stated margin, and it's otherwise too close to tell if one is within that margin. Signs are counted likewise. A percentage is null where the mean size is within the margin. Agreement between methods doesn't show that they're right.", "quantities": [{"quantity": "the rock salt phase's energy over the wurtzite phase's, in meV per formula unit", "methods_and_checks": ["DFT, from structures that the learned potential PET-MAD proposed. Each semilocal functional has its own relaxations, and any other method is a single point on those of r²SCAN+rVV10. Rock salt's cations are always quasi-random. The nearest checks against measurements follow, for r²SCAN+rVV10. The dopant's share past which rock salt is lower than wurtzite, against where it first appears in films: 33% off on 4 values (mark 25%). This missed our marks. It's 49% against 35 to 40% in AlScN, 37% against 58% in ZnMgO, and 19% against 30% in AlCrN."], "members": [{"member": "Ti", "r²SCAN+rVV10": 107.0, "r²SCAN": 154.3, "PBEsol": 37.9, "LDA": 13.5, "HSE06": 122.8}, {"member": "Zr", "r²SCAN+rVV10": 109.5, "r²SCAN": 156.2, "PBEsol": 39.8, "LDA": 19.3, "HSE06": 120.6}, {"member": "Hf", "r²SCAN+rVV10": 100.8, "r²SCAN": 148.4, "PBEsol": 34.2, "LDA": 13.6, "HSE06": 114.1}, {"member": "Si", "r²SCAN+rVV10": 251.4, "r²SCAN": 296.8, "PBEsol": 166.6, "LDA": 147.8, "HSE06": 259.5}], "agreement": {"margin": 2.0, "all methods": {"on_each_member's_sign": {"agree": 4, "disagree": 0}, "on_each_pair's_order": {"agree": 4, "disagree": 1, "too_close_to_tell": 1}}, "r²SCAN against r²SCAN+rVV10": {"on_each_member's_sign": {"agree": 4, "disagree": 0}, "on_each_pair's_order": {"agree": 5, "disagree": 0, "too_close_to_tell": 1}, "mean_difference": 46.8, "mean_absolute_difference_as_percent_of_the_mean_size": 32.9, "mean_absolute_difference_in_changes_between_members_as_percent_of_their_mean_size": 1.6}, "PBEsol against r²SCAN+rVV10": {"on_each_member's_sign": {"agree": 4, "disagree": 0}, "on_each_pair's_order": {"agree": 5, "disagree": 0, "too_close_to_tell": 1}, "mean_difference": -72.5, "mean_absolute_difference_as_percent_of_the_mean_size": 51.0, "mean_absolute_difference_in_changes_between_members_as_percent_of_their_mean_size": 12.2}, "LDA against r²SCAN+rVV10": {"on_each_member's_sign": {"agree": 4, "disagree": 0}, "on_each_pair's_order": {"agree": 5, "disagree": 0, "too_close_to_tell": 1}, "mean_difference": -93.6, "mean_absolute_difference_as_percent_of_the_mean_size": 65.9, "mean_absolute_difference_in_changes_between_members_as_percent_of_their_mean_size": 11.6}, "HSE06 against r²SCAN+rVV10": {"on_each_member's_sign": {"agree": 4, "disagree": 0}, "on_each_pair's_order": {"agree": 5, "disagree": 1}, "mean_difference": 12.1, "mean_absolute_difference_as_percent_of_the_mean_size": 8.5, "mean_absolute_difference_in_changes_between_members_as_percent_of_their_mean_size": 5.6}}}, {"quantity": "the wurtzite phase's gap, in eV", "methods_and_checks": ["DFT, from structures that the learned potential PET-MAD proposed. Each semilocal functional has its own relaxations, and any other method is a single point on those of r²SCAN+rVV10. The gap counts a defect's level. The nearest checks against measurements follow. The HSE06 gap, against AlScN, AlBN, AlYN and ZnMgO films: 12% off on 13 values (mark 10%); the changes are 39% off; 7 of 8 go the right way. This missed our marks."], "members": [{"member": "Ti", "r²SCAN+rVV10": 1.96, "r²SCAN": 1.97, "PBEsol": 1.72, "LDA": 1.69, "HSE06": 2.85}, {"member": "Zr", "r²SCAN+rVV10": 2.34, "r²SCAN": 2.37, "PBEsol": 2.03, "LDA": 1.99, "HSE06": 3.16}, {"member": "Hf", "r²SCAN+rVV10": 2.5, "r²SCAN": 2.53, "PBEsol": 2.16, "LDA": 2.12, "HSE06": 3.35}, {"member": "Si", "r²SCAN+rVV10": 2.82, "r²SCAN": 2.84, "PBEsol": 2.46, "LDA": 2.42, "HSE06": 3.78}], "agreement": {"margin": 0.03, "all methods": {"on_each_member's_sign": {"agree": 4, "disagree": 0}, "on_each_pair's_order": {"agree": 6, "disagree": 0}}, "r²SCAN against r²SCAN+rVV10": {"on_each_member's_sign": {"agree": 4, "disagree": 0}, "on_each_pair's_order": {"agree": 6, "disagree": 0}, "mean_difference": 0.0225, "mean_absolute_difference_as_percent_of_the_mean_size": 0.9, "mean_absolute_difference_in_changes_between_members_as_percent_of_their_mean_size": 2.6}, "PBEsol against r²SCAN+rVV10": {"on_each_member's_sign": {"agree": 4, "disagree": 0}, "on_each_pair's_order": {"agree": 6, "disagree": 0}, "mean_difference": -0.312, "mean_absolute_difference_as_percent_of_the_mean_size": 13.0, "mean_absolute_difference_in_changes_between_members_as_percent_of_their_mean_size": 14.2}, "LDA against r²SCAN+rVV10": {"on_each_member's_sign": {"agree": 4, "disagree": 0}, "on_each_pair's_order": {"agree": 6, "disagree": 0}, "mean_difference": -0.35, "mean_absolute_difference_as_percent_of_the_mean_size": 14.6, "mean_absolute_difference_in_changes_between_members_as_percent_of_their_mean_size": 15.3}, "HSE06 against r²SCAN+rVV10": {"on_each_member's_sign": {"agree": 4, "disagree": 0}, "on_each_pair's_order": {"agree": 6, "disagree": 0}, "mean_difference": 0.88, "mean_absolute_difference_as_percent_of_the_mean_size": 36.6, "mean_absolute_difference_in_changes_between_members_as_percent_of_their_mean_size": 16.8}}}, {"quantity": "the barrier to uniform reversal by the layered hexagonal structure, in meV per formula unit", "methods_and_checks": ["DFT, from structures that the learned potential PET-MAD proposed. Each semilocal functional has its own relaxations, and any other method is a single point on those of r²SCAN+rVV10. A barrier is its top over the starting state, so it leaves out the larger climb from any lower structure on the way. Barriers have no measured values. The nearest checks against measurements follow, for r²SCAN+rVV10. The steepest slope of a uniform reversal's energy against its polarisation, in stress-free cells, against alloy films' coercive fields: 4.0 times as large on 9 values (mark 50%). This missed our marks. In clamped AlScN it's 6 times. Films switch by nuclei and moving walls. That slope's relative changes, against those of coercive fields: the changes are 39% off; 12 of 14 go the right way. This met our marks."], "members": [{"member": "Ti", "r²SCAN+rVV10": 77.9, "r²SCAN": 87.8, "PBEsol": 49.9, "LDA": 42.6, "HSE06": 78.0}, {"member": "Zr", "r²SCAN+rVV10": 80.8, "r²SCAN": 90.5, "PBEsol": 50.6, "LDA": 44.8, "HSE06": 77.3}, {"member": "Hf", "r²SCAN+rVV10": 77.8, "r²SCAN": 87.7, "PBEsol": 49.5, "LDA": 43.7, "HSE06": 75.9}, {"member": "Si", "r²SCAN+rVV10": 154.7, "r²SCAN": 164.9, "PBEsol": 117.7, "LDA": 112.0, "HSE06": 153.3}], "agreement": {"margin": 2.0, "all methods": {"on_each_member's_sign": {"agree": 4, "disagree": 0}, "on_each_pair's_order": {"agree": 3, "disagree": 0, "too_close_to_tell": 3}}, "r²SCAN against r²SCAN+rVV10": {"on_each_member's_sign": {"agree": 4, "disagree": 0}, "on_each_pair's_order": {"agree": 5, "disagree": 0, "too_close_to_tell": 1}, "mean_difference": 9.93, "mean_absolute_difference_as_percent_of_the_mean_size": 10.1, "mean_absolute_difference_in_changes_between_members_as_percent_of_their_mean_size": 0.6}, "PBEsol against r²SCAN+rVV10": {"on_each_member's_sign": {"agree": 4, "disagree": 0}, "on_each_pair's_order": {"agree": 3, "disagree": 0, "too_close_to_tell": 3}, "mean_difference": -30.9, "mean_absolute_difference_as_percent_of_the_mean_size": 31.6, "mean_absolute_difference_in_changes_between_members_as_percent_of_their_mean_size": 12.4}, "LDA against r²SCAN+rVV10": {"on_each_member's_sign": {"agree": 4, "disagree": 0}, "on_each_pair's_order": {"agree": 4, "disagree": 0, "too_close_to_tell": 2}, "mean_difference": -37.0, "mean_absolute_difference_as_percent_of_the_mean_size": 37.9, "mean_absolute_difference_in_changes_between_members_as_percent_of_their_mean_size": 11.3}, "HSE06 against r²SCAN+rVV10": {"on_each_member's_sign": {"agree": 4, "disagree": 0}, "on_each_pair's_order": {"agree": 3, "disagree": 0, "too_close_to_tell": 3}, "mean_difference": -1.67, "mean_absolute_difference_as_percent_of_the_mean_size": 1.8, "mean_absolute_difference_in_changes_between_members_as_percent_of_their_mean_size": 4.8}}}, {"quantity": "the barrier on the lowest free path found, in meV per formula unit", "methods_and_checks": ["DFT, from structures that the learned potential PET-MAD proposed. Each semilocal functional has its own relaxations, and any other method is a single point on those of r²SCAN+rVV10. A barrier is its top over the starting state, so it leaves out the larger climb from any lower structure on the way. On a free path the rows of atoms needn't reverse in step, so its barrier depends on the cell's size. The main method is r²SCAN+rVV10. The other methods have only the saddle that is highest in the main one. Barriers have no measured values. The nearest checks against measurements follow, for r²SCAN+rVV10. The steepest slope of a uniform reversal's energy against its polarisation, in stress-free cells, against alloy films' coercive fields: 4.0 times as large on 9 values (mark 50%). This missed our marks. In clamped AlScN it's 6 times. Films switch by nuclei and moving walls. That slope's relative changes, against those of coercive fields: the changes are 39% off; 12 of 14 go the right way. This met our marks."], "members": [{"member": "Ti", "note": "Its own record lists a doubt. In LDA no saddle was found near the free path's top, so it has no value there.", "r²SCAN+rVV10": 66.0, "r²SCAN": 64.2, "HSE06": 63.0}, {"member": "Zr", "note": "Its own record lists a doubt. In PBEsol and LDA no saddle was found near the free path's top, so it has no value there.", "r²SCAN+rVV10": 68.9, "r²SCAN": 69.3, "HSE06": 67.1}, {"member": "Hf", "note": "Its own record lists a doubt. In PBEsol and LDA no saddle was found near the free path's top, so it has no value there.", "r²SCAN+rVV10": 62.3, "r²SCAN": 60.4, "HSE06": 58.5}, {"member": "Si", "r²SCAN+rVV10": 69.1, "r²SCAN": 67.5, "PBEsol": 64.7, "LDA": 66.6, "HSE06": 67.1}]}, {"quantity": "the polarisation that reverses by the layered hexagonal structure, in μC/cm²", "methods_and_checks": ["DFT, from structures that the learned potential PET-MAD proposed. Each semilocal functional has its own relaxations, and any other method is a single point on those of r²SCAN+rVV10. The nearest checks against measurements follow, for r²SCAN+rVV10. The polarisation, against the remanent one of AlScN, AlBN, AlYN, AlGdN, GaScN and ZnMgO films: 7% off on 15 values (mark 10%); the changes are 37% off; 6 of 6 go the right way. This met our marks."], "members": [{"member": "Ti", "r²SCAN+rVV10": 111.9, "r²SCAN": 112.6, "PBEsol": 110.0, "LDA": 110.2}, {"member": "Zr", "r²SCAN+rVV10": 107.9, "r²SCAN": 108.7, "PBEsol": 105.5, "LDA": 105.6}, {"member": "Hf", "r²SCAN+rVV10": 108.5, "r²SCAN": 109.3, "PBEsol": 106.5, "LDA": 106.6}, {"member": "Si", "r²SCAN+rVV10": 117.6, "r²SCAN": 117.8, "PBEsol": 116.6, "LDA": 117.7}], "agreement": {"margin": 0.3, "all methods": {"on_each_member's_sign": {"agree": 4, "disagree": 0}, "on_each_pair's_order": {"agree": 6, "disagree": 0}}, "r²SCAN against r²SCAN+rVV10": {"on_each_member's_sign": {"agree": 4, "disagree": 0}, "on_each_pair's_order": {"agree": 6, "disagree": 0}, "mean_difference": 0.625, "mean_absolute_difference_as_percent_of_the_mean_size": 0.6, "mean_absolute_difference_in_changes_between_members_as_percent_of_their_mean_size": 5.8}, "PBEsol against r²SCAN+rVV10": {"on_each_member's_sign": {"agree": 4, "disagree": 0}, "on_each_pair's_order": {"agree": 6, "disagree": 0}, "mean_difference": -1.83, "mean_absolute_difference_as_percent_of_the_mean_size": 1.6, "mean_absolute_difference_in_changes_between_members_as_percent_of_their_mean_size": 13.2}, "LDA against r²SCAN+rVV10": {"on_each_member's_sign": {"agree": 4, "disagree": 0}, "on_each_pair's_order": {"agree": 6, "disagree": 0}, "mean_difference": -1.45, "mean_absolute_difference_as_percent_of_the_mean_size": 1.3, "mean_absolute_difference_in_changes_between_members_as_percent_of_their_mean_size": 22.8}}}]}